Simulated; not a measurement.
{"formula": "BiVO4", "space_group": "I4_1/a", "property": "the paramagnet's gap, local moments and mass enhancement, from its d electrons' repulsion", "method": {"name": "DFT+DMFT, starting from the crystal as relaxed in r²SCAN", "program": "w2dynamics 1.1.5; Quantum ESPRESSO 7.5; TRIQS 4.0.2", "settings": {"double_counting": "following", "bands": "pbesol", "kelvin": 600, "anion_u": true}, "run_in": "PBEsol+DMFT at 600 K", "by_quantity": ["band gap: PBEsol+DMFT at 600 K, paramagnetic"], "in_general": "Dynamical mean-field theory solves open d shells' density–density repulsion by quantum Monte Carlo, without magnetic order, spin–orbit coupling or correlations between atoms. It starts from DFT, with a fixed U lowering anions' p levels. U is from linear response (±0.5 eV), and J 70% of the atom's. Gaps are mostly within 1 eV of measurement (Fe₂O₃'s is nearly doubled), γ within about threefold. Some Mott insulators stay metallic. This calculation starts from PBEsol's bands. In our tests its gaps on r²SCAN's and PBEsol's bands differed by up to about 0.8 eV, either way. On r²SCAN's its γ was lower in 9 of 10 metals, typically by 15%, and so further below measurement in 8. On r²SCAN's bands over a third of the high-spin oxides of Mn, Fe and Co didn't settle, and so got no values. On PBEsol's, the fluoride MnF₂'s gap is 2 to 4 eV too narrow. Quantum ESPRESSO gives the bands and U. TRIQS gives the orbitals and lattice sums, and w2dynamics the Monte Carlo, which TRIQS repeats. Our own scripts run the loop, fit the self-energy, and derive gaps, masses and γ.", "caveats": ["A broad band may give none, though it holds many states. The gap is found from a self-energy that is continued from imaginary frequencies, so gaps that differ by under about 0.4 eV may differ only by noise.", "Hund's coupling, the double counting and the use of a U on anions were chosen here to suit measured gaps, masses and heat capacities, perhaps including this crystal's."]}, "notes": ["DFT+DMFT of the paramagnet at 600 K, by w2dynamics and TRIQS on Quantum ESPRESSO's PBEsol bands without spin. The p levels are lowered by a fixed U, from linear response in other compounds: 8 eV on O. The d shells have U from linear response and J at 70% of the free atom's: 5.3 and 0.64 eV for V."], "structure": {"origin_choice": 2, "cell": {"a": 5.121, "c": 11.624}, "sites": [["Bi", "4a", 0, 0.25, 0.125], ["V", "4b", 0, 0.25, 0.625], ["O", "16f", 0.1391, -0.001, 0.2963]], "relaxed_in": "r²SCAN", "starting_structure": "a calculated one from the Materials Project"}, "values": {"paramagnet's_state_by_DMFT_(insulator_semimetal_bad_metal_damped_metal_or_Fermi_liquid)": "insulator", "paramagnet's_gap_by_DMFT_in_eV": 2.5, "magnetic_ions'_share_of_the_states_at_the_poorer_edge_of_the_gap_by_DMFT_taken_as_0_if_there_is_no_gap_or_a_wide_band_sets_it_in_%": 0, "mass_enhancement_by_DMFT": null, "electronic_heat_capacity_coefficient_γ_by_DMFT_per_formula_unit_in_mJ/(mol_K²)": null, "paramagnet's_largest_lasting_local_moment_along_one_axis_by_DMFT_in_μB": 0.1, "largest_instantaneous_local_moment_along_one_axis_by_DMFT_in_μB": 1.48}, "notes_on_the_results": {"notes": ["The paramagnet is an insulator, with a gap of 2.5 eV, where the bands have a gap of 2.4 eV. In their nearest 0.5 eV, the main bodies of states are 6% V d on the filled side and 73% V d on the empty one.", "V's d shell holds 2.59 electrons with its share of the bonds (2.80 in the bands), and that number fluctuates by ±1.01. Electrons in each orbital, lowest level first (x lies along a, and z at right angles to a and b): e (dz²) 0.47; e 0.48; t₂ (dxz and dyz) 0.54 × 2; t₂ 0.55.", "V's moment is 1.48 μB at any instant, as a root mean square along one axis, and 0.08 μB of that lasts rather than being screened. Its d states peak at about −4.3, +1.8 and +3.2 eV from the middle of the gap. Peaks that lie over 1 eV away are rough, and may merge. A broad band may give none, though it holds many states. The gap is found from a self-energy that is continued from imaginary frequencies, so gaps that differ by under about 0.4 eV may differ only by noise."]}, "run_times": {"this_calculation": ["Quantum ESPRESSO, DFPT@PBEsol linear-response Hubbard U with its ground state (12 atoms, 1 perturbed atom, coarse k- and q-meshes): 6.3 min on 16 vCPUs (AMD EPYC)."]}}